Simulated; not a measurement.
{"formula": "Ge2ON2", "space_group": "Cmc2_1", "property": "surface energy and band edges", "of": {"face": "(1 1 1)", "terminations": ["N, with GeN at 0.60 Å beneath it as cut", "N, with Ge at 0.18 Å and GeO2 at 0.85 Å beneath it as cut"]}, "method": {"name": "r²SCAN on a slab", "program": "our DFT code"}, "notes": ["The cut breaks 7.7 Ge–N (1.82 to 1.83 Å) bonds per nm², for the two new faces together.", "The slab's two sides differ, so its energy and stress are their means, and any pair of numbers is in the order of the terminations.", "The slab is bare and stoichiometric. A learned potential (PET-OMat) chose its cut.", "The remaining notes are on the crystal's structure and ground state.", "The gap in r²SCAN is typically 20 to 30% too narrow, by our tests."], "caution": "Some of these results are doubtful; see the notes after them.", "values": {"mean_surface_energy_J_per_m2": null, "ionisation_energy_eV": null, "electron_affinity_eV": null}, "structure": {"cell": {"a": 9.33, "b": 5.775, "c": 5.124}, "sites": [["Ge", "8b", 0.1751, 0.1542, 0], ["O", "4a", 0, 0.2404, 0.0817], ["N", "8b", 0.2083, 0.1283, 0.6508]], "relaxed_in": "r²SCAN", "starting_structure": "a measured one from the Crystallography Open Database", "slab": {"atoms": 50, "thickness_A": 17.7, "surface_cell": {"a": 5.49, "b": 7.51, "gamma": 71.0}}}, "ground_state": {"method": "r²SCAN", "program": "our DFT code", "energy_above_hull_meV_per_atom": 4, "magnetic_order": "none"}, "notes_on_the_results": {"notes": ["As cut, the slab has an electric field inside, from a polar cut or from charge that passes between its sides, and it wasn't relaxed. Another termination of this face needn't have one. Such a field tilts a slab's levels, and makes its energy depend on its thickness. So its figures are unreliable, and none is given as a value.", "The remaining notes are on the crystal's structure and ground state.", "Only estimates put some other structures of this formula higher, so one may still be lower. They rest partly on a stored DFT result in VASP's r²SCAN, shifted by a fit to the scale of our DFT code's r²SCAN, and partly on structures that a learned potential relaxed, and DFT didn't."], "on_the_method": {"known_error": "None applies, since it gives no value."}}, "run_times": {"this_property": ["The learned potential PET-OMat, first guess at the structure, which DFT may not use (10 atoms): 13 s on 4 vCPUs (AMD EPYC).", "The learned potential PET-OMat, screening and relaxations of candidate slabs, 4 runs (at most 128 atoms): from 99 s (1 face) to 11 min (12 faces) on 16 vCPUs, summing to 18 min.", "Our DFT code, r²SCAN relaxation in a fixed cell, 4 runs (12 k-points, cell with vacuum): from 17 s (30 atoms, 5 steps) to 52 s (50 atoms, 6 steps) on 16 vCPUs (AMD EPYC), summing to 1.9 min.", "Our DFT code, r²SCAN single point, 9 runs: from 10 s (10 atoms, 80 k-points) to 48 s (30 atoms, 16 k-points, cell with vacuum) on 4 vCPUs (AMD EPYC), summing to 3.6 min.", "Our DFT code, r²SCAN single point, 11 runs: from 23 s (50 atoms, 16 k-points, cell with vacuum) to 7.3 min (100 atoms, 40 k-points, cell with vacuum) on 16 vCPUs (AMD EPYC), summing to 22 min.", "Our DFT code, r²SCAN single point with band energies, 2 runs (50 atoms, 16 k-points, bands at 28 k-points, cell with vacuum): 57 to 85 s each on 16 vCPUs (AMD EPYC).", "Our DFT code, r²SCAN single point with band energies, 2 runs (10 atoms, bands at 1 k-point): 8 s (48 k-points) and 8 s (60 k-points) on 4 vCPUs (AMD EPYC).", "Our DFT code, HSE06 single point with band energies (10 atoms, 48 k-points, bands at 2 k-points): 13 s on 16 vCPUs (AMD EPYC).", "Our DFT code, HSE06 single point, 2 runs (30 atoms, 9 k-points, cell with vacuum): 3.1 to 6.1 min each on 16 vCPUs (AMD EPYC).", "Together these used 15 vCPU-hours.", "These runs were for 5 cuts of its faces together."]}}